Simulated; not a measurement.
{"formula": "Ti2InN", "space_group": "P6_3/mmc", "property": "surface energy and work function", "of": {"face": "(0 0 0 1)", "terminations": ["Ti, with N at 1.11 Å beneath it as cut", "In, with Ti at 2.39 Å beneath it as cut"]}, "method": {"name": "r²SCAN on a slab", "program": "dft", "known_error": "In our r²SCAN tests, work functions were 0.2 eV too low on average and up to 0.7 (37 faces of 16 crystals), and five elements' mean surface energies within 21% of measurement; compounds' are untested."}, "notes": ["The surface stress is rough: in our test on one face of a metal, it went from 0.8 to 1.9 N/m with the mesh and the thickness.", "The cut breaks 36.7 Ti–In (2.97 Å) bonds per nm², for the two new faces together.", "The slab's two sides differ, so its energy and stress are their means, and any pair of numbers is in the order of the terminations.", "The slab is bare and stoichiometric. A learned potential (PET-OMat) chose its cut and starting positions, from which r²SCAN relaxed it, with its middle held. A reconstruction may have been missed, and no other thickness was tried."], "structure": {"cell": {"a": 3.072, "c": 14.001}, "sites": [["Ti", "4f", "1/3", "2/3", 0.5795], ["In", "2c", "1/3", "2/3", 0.25], ["N", "2a", 0, 0, 0]], "relaxed_in": "r²SCAN", "starting_structure": "a calculated one from the Materials Project", "slab": {"atoms": 8, "thickness_A": 14.0, "surface_cell": {"a": 3.07, "b": 3.07, "gamma": 120.0}}}, "values": {"mean_surface_energy_J_per_m2": 1.92, "work_function_eV": [4.79, 3.9], "mean_tensile_surface_stress_averaged_over_directions_N_per_m": 2.2, "outer_atoms_move_out_from_slab_middle_A": [{"Ti": -0.01}, {"In": 0.06}]}, "ground_state": {"method": "r²SCAN", "program": "dft", "energy_above_hull_meV_per_atom": 0, "magnetic_order": "none"}, "notes_on_the_results": {"notes": ["Another cut of this face gives 1.82 J/m²."]}, "run_times": {"this_property": ["The learned potential PET-OMat, first guess at the structure, which DFT may not use (8 atoms): 10 s on 4 vCPUs (AMD EPYC).", "The learned potential PET-OMat, screening and relaxations of candidate slabs, 3 runs (at most 112 atoms): from 47 s (1 face) to 3.3 min (13 faces) on 16 vCPUs (AMD EPYC), summing to 5.0 min.", "r²SCAN relaxation in a fixed cell (8 atoms, 144 k-points, cell with vacuum, 5 steps): 45 s on 4 vCPUs (AMD EPYC).", "r²SCAN relaxation in a fixed cell, 5 runs (cell with vacuum): from 1.9 min (16 atoms, 84 k-points, 5 steps) to 15 min (64 atoms, 18 k-points, 6 steps) on 16 vCPUs, summing to 41 min.", "r²SCAN single point, 4 runs (8 atoms): from 16 s (1,620 k-points) to 2.6 min (1,800 k-points) on 4 vCPUs (Intel Xeon), summing to 4.9 min.", "r²SCAN single point, 8 runs: from 10 s (16 atoms, 990 k-points) to 6.1 min (64 atoms, 36 k-points, cell with vacuum) on 16 vCPUs, summing to 14 min.", "Together these used 16 vCPU-hours.", "These runs were for 6 cuts of its faces together."]}}